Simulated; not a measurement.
{"formula": "BaAs2", "space_group": "P2_1/c", "property": "point defect", "of": {"defect": "Ba vacancy", "site_is_one_of": [["Ba", "2a", 0, 0, 0], ["Ba", "4e", 0.2779, 0.1679, 0.6729]]}, "method": {"name": "HSE06 supercell at one k-point, with the atoms held where r²SCAN+rVV10 left them after a search in PBEsol, and corrected for its size", "program": "VASP 6.6.1, with our DFT code for the band gap and the permittivities, and pydefect 0.10.1 for the correction"}, "notes": ["Charges from +2 to −2 were calculated, in a supercell of 54 atoms whose images lie 10.5 Å apart. There, at one mean-value k-point, away from Γ, VASP relaxed 16 defect structures with PBEsol, and then, with r²SCAN+rVV10, the best at each charge that the defect held. A relaxation stops, often at its first step in the second functional, once it is predicted to gain under 4 meV more in the first or 8 meV in the second, and that gain is counted. One that runs out of steps may have up to 50 meV left. The size correction (after Kumagai and Oba) uses a static permittivity taken as 16 to 21 by axis. In our DFT code's perturbation theory with r²SCAN a polar vibration is imaginary, at 21i cm⁻¹, so the crystal has no static permittivity of its own, and that vibration is taken as real and very soft."], "caution": "Some of these results are doubtful; see the notes after them.", "structure": {"cell": {"a": 6.603, "b": 12.655, "c": 8.099, "beta": 127.42}, "sites": [["Ba", "2a", 0, 0, 0], ["Ba", "4e", 0.2779, 0.1679, 0.6729], ["As", "4e", 0.1598, 0.7011, 0.3409], ["As", "4e", 0.3217, 0.6195, 0.9584], ["As", "4e", 0.4427, 0.5959, 0.3134]], "relaxed_in": "r²SCAN+rVV10", "starting_structure": "a guess, made by putting other elements into another crystal's structure, and relaxing or resizing it with learned potentials"}, "values": {"host_band_gap_eV": 0.92, "stable_charges": null, "transition_levels": [{"charges": "0/-2", "above_valence_band_eV": null, "below_conduction_band_eV": null}]}, "ground_state": {"method": "r²SCAN+rVV10", "program": "our DFT code", "energy_above_hull_meV_per_atom": 1, "magnetic_order": "none"}, "notes_on_the_results": {"notes": ["The perfect crystal gains by a distortion that a defect or a carrier set off in another calculation, so it is probably unstable at 0 K, and these numbers are for the undistorted form.", "VASP then ran HSE06 on two of the defect's structures and on the perfect cell, with the atoms held. Those are the states that were stable in r²SCAN or might become so, and the hybrid hasn't tested any other charge. The valence-band top is the perfect cell's highest level, moved by r²SCAN's step from its k-point to the true top, and the gap of 0.9 eV is HSE06's by our DFT code.", "As the Fermi level rises through the gap, the defect's charge seems to go from 0 to −2. (0/−2) isn't settled: at a charge of −1, its hole might trap itself in so polar a crystal, and no distortion that would trap it was calculated. The charge of 0 may not be stable at all, since the state at a charge of −1 may lie lower. No positive state was found to be stable in the gap.", "Counting from the valence-band top, the study from r²SCAN+rVV10's energies, in the same gap, has (0/−2) unsettled at 0.13 eV. Not all of that study's levels are settled.", "At a charge of 0, its 6 nearest As (at first 3.25 to 3.32 Å away) move by up to 0.1 Å outwards and 0.3 Å inwards. At a charge of −2, its 6 nearest As (at first 3.25 to 3.32 Å away) move about 0.1 Å inwards.", "At a charge of 0 a carrier has a wide orbital, which in so small a cell gains up to 0.08 eV too much by exchange with itself, so it may be bound that much less.", "At a charge of −2 at least one starting structure didn't settle, or rearranged the whole cell, and is left out. It didn't settle on every site, so a lower one may have been missed.", "These further numbers aren't settled. By HSE06's own states, at 0 and −2, (0/−2) lies 0.22 eV above the valence-band top. The energy of so spread a hole depends on the cell. At its one k-point, the perfect crystal's highest filled level lies 0.13 eV below the valence-band top, and the hole gains up to 0.08 eV by exchange with itself.", "The study in r²SCAN has these doubts, which the hybrid hasn't tested. Two or more of the vacancy's holes can bond the anions around it in many ways, and the search began from few of those. In our tests on cations' vacancies a wider one lowered some states by over 1 eV, and changed the stable charges of 25 of 38, mostly by adding a positive one low in the gap. So at the charges that hold that many holes the energy may be too high, and a stable charge or a level may be missing or wrong.", "Another form of this crystal is 4 meV per atom lower, so this one may be unstable to a distortion that this supercell can't hold.", "The remaining notes are on the crystal's structure and ground state.", "At its size, the gap in r²SCAN+rVV10 is typically 20 to 40% too narrow, by our tests, and can be under half the real one."], "on_the_method": {"known_error": "This sort of defect wasn't checked systematically, but donors' levels deeper than 0.1 eV were 0.3 eV from measured ones on average, and anion vacancies' 0.5 eV."}}, "run_times": {"this_property": ["Our DFT code, r²SCAN single point (18 atoms, 18 k-points): 16 s on 4 vCPUs (AMD EPYC).", "Our DFT code, r²SCAN single point (18 atoms, 80 k-points): 15 s on 16 vCPUs (AMD EPYC).", "Our DFT code, r²SCAN single point with band energies, 2 runs (18 atoms, 48 k-points): 17 s (bands at 15 k-points) and 42 s (bands at 108 k-points) on 16 vCPUs (AMD EPYC).", "Our DFT code, r²SCAN single point with band energies (18 atoms, 40 k-points, bands at 4 k-points): 28 s on 4 vCPUs (AMD EPYC).", "Our DFT code, HSE06 single point with band energies (18 atoms, 32 k-points, bands at 3 k-points): 5.4 min on 32 vCPUs (AMD EPYC).", "Our DFT code, r²SCAN DFPT Γ-point phonons, permittivity and Born charges with their ground state (18 atoms, 80 k-points, further k-points of its own for the field's response): 7.2 min on 16 vCPUs (AMD EPYC).", "Our DFT code, r²SCAN DFPT Γ-point phonons with their ground state (18 atoms, 288 k-points): 7.3 min on 16 vCPUs (AMD EPYC).", "pydefect, finite-size charge corrections, 14 runs: 2 to 3 s each on 4 vCPUs (Intel Xeon), summing to 29 s.", "Its runs, timed or not, include those on the perfect crystal, and the semilocal search for the defect's structures."]}}